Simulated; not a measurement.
{"formula": "Zr4CoAg", "space_group": "P4/mmm", "property": "electric field gradients and quadrupole couplings", "method": {"name": "r²SCAN", "program": "dft", "known_error": "In our tests on 74 crystals, none a known magnet or with a U, 83 quadrupole couplings lay typically 10% from the measured ones, but small ones can be far off, and in four salts with nearly degenerate d orbitals Fe's Mössbauer splittings were mostly 1.6 to 3 times too large."}, "notes": ["The gradients are for atoms at rest. Vzz is the tensor's principal value of largest size. A coupling is the size of eQVzz/h, for the isotope's tabulated quadrupole moment Q (Stone, IAEA, INDC(NDS)-0833, 2021). A site's number counts its element's sites in the structure's order.", "The gradients are those of the magnetic state, whose order, uneven filling of the orbitals or slight distortion can give a site a gradient or an asymmetry that the structure's symmetry forbids. Where it makes a site's atoms differ, the largest is given. An NQR line leaves out the hyperfine field of that order, which would split it.", "The remaining notes are on the crystal's structure and ground state.", "r²SCAN puts the magnetic metals Cr, Fe and Co too low in energy beside many of their compounds, so one that has been made can seem unstable, most of all where that element is among its competing phases.", "r²SCAN can give a metal moments that are too large, or that the real one lacks, and can choose the wrong order."], "caution": "Some of these results are doubtful; see the notes after them.", "structure": {"cell": {"a": 3.226, "c": 11.518}, "sites": [["Zr", "2g", 0, 0, 0.3267], ["Zr", "2h", 0.5, 0.5, 0.1408], ["Co", "1a", 0, 0, 0], ["Ag", "1d", 0.5, 0.5, 0.5]], "relaxed_in": "r²SCAN", "starting_structure": "a calculated one, made by putting other elements into a structure from the Materials Project or the Crystallography Open Database and relaxing it with the learned potential PET-OMat"}, "values": {"sites": {"Zr1": {"Vzz_1e21_V_per_m2": 0.64, "asymmetry": 0.0, "isotope": "91Zr", "quadrupole_coupling_size_MHz": 2.72, "highest_NQR_line_MHz": 0.816}, "Zr2": {"Vzz_1e21_V_per_m2": -0.17, "asymmetry": 0.0, "isotope": "91Zr", "quadrupole_coupling_size_MHz": 0.724, "highest_NQR_line_MHz": 0.217}, "Co": {"Vzz_1e21_V_per_m2": -1.79, "asymmetry": 0.0, "Vzz_axis": "along c", "isotope": "59Co", "quadrupole_coupling_size_MHz": 18.1, "highest_NQR_line_MHz": 3.89}, "Ag": {"Vzz_1e21_V_per_m2": -4.7, "asymmetry": 0.0}}}, "ground_state": {"method": "r²SCAN", "program": "dft", "energy_above_hull_meV_per_atom": 4, "magnetic_order": "antiferromagnetic", "kind_of_order_is_decided_in_this_method": false}, "notes_on_the_results": {"notes": ["By Löwdin's projections, Co's d orbitals hold 7.78 electrons, and dxy + dx²−y² − (dxz + dyz)/2 − dz² is −0.01, with z along the axis of Vzz. These counts move charge from anions to cations, so they compare only between sites with like neighbours, and to about 0.03 electron. A positive imbalance makes Vzz more positive, but uneven p orbitals, which aren't counted, often outweigh it.", "At Zr1, Zr2 and Ag, a coarser mesh of k-points may change the gradient by up to a quarter, or by 0.04 × 10²¹ V/m² where it is small.", "The remaining notes are on the crystal's structure and ground state.", "The magnetic order is undecided, since the lowest states are too close to rank with confidence."]}, "run_times": {"this_property": ["r²SCAN single point with electric field gradients, 2 runs (12 atoms, spin-polarised): 36 s (484 k-points) and 47 s (784 k-points) on 16 vCPUs (Intel Xeon).", "r²SCAN single point (12 atoms, 484 k-points, spin-polarised): 19 s on 16 vCPUs (AMD EPYC).", "Together these used 27 vCPU-minutes."]}}